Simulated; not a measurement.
{"formula": "Fr6NiSi2O8", "space_group": "P-1", "property": "orbital make-up of the electronic states", "method": {"name": "r²SCAN+U (U = 2.4 eV on Ni), with Löwdin's projections of the states", "program": "our DFT code", "known_error": "In our tests on eleven compounds of Cr to Ni, VASP's U, which acts on other orbitals than our DFT code's, gave the d states 1 to 9 points more of the valence edge, in one made the lowest empty state another band's, and moved the d states' centre up by up to 0.4 eV and the anion's p down by up to 0.6 in the five where those were compared, while another choice of orbitals often changes a share by 10 to 60% of itself."}, "notes": ["Our DFT code projects the states on free atoms' orbitals, made orthogonal by Löwdin's method, and our own script averages over energy, so counts and shares are approximate.", "A shell's centre is the mean energy of the middle 80% of its filled states, over all its element's atoms, and its marks are the means around their 10% and 90% points. Its count includes its share of the bonds, so a formally empty shell has one too.", "What a shell has below the lowest energy that is counted, as in the 2s bands of N, O and F, is left out, so its count can be short.", "Energies are from the valence-band top, and states are counted down to −12 eV. A shell may have gaps between its marks, so its centre is a mean and needn't be a level. Weight in a distant band can pull a mark far out, and the centre too.", "The U lowers the filled states of the shell that it acts on and raises the empty ones, so these figures depend on its size.", "The shares of the highest filled and the lowest empty state are means over any states that are degenerate with them. Those within 0.3 eV can differ, since a flatter band nearby can outweigh that state.", "The rest of the states lies in shells that aren't named, such as most elements' outer s, or in no orbital, as between the atoms. At the lowest empty state it is so large that the named shells are a poor description. Most metals' empty p shells aren't projected on, so their neighbours' counts and shares take in part of that weight.", "The values leave out spin–orbit coupling.", "The remaining notes are on the crystal's structure and ground state.", "Nearly all the compounds of Fr from which the hull is built are copies of like elements' compounds, so a missing competing phase is likelier than usual.", "In a compound of low-spin Fe, Co or Ni without moments, the gap in r²SCAN+U can be too wide as well as too narrow."], "structure": {"cell": {"a": 7.077, "b": 7.177, "c": 8.153, "alpha": 88.02, "beta": 88.52, "gamma": 69.51}, "sites": [["Fr", "2i", 0.2021, 0.203, 0.5098], ["Fr", "2i", 0.2765, 0.2837, 0.0187], ["Fr", "2i", 0.3418, 0.6675, 0.3297], ["Ni", "1a", 0, 0, 0], ["Si", "2i", 0.2187, 0.7675, 0.7803], ["O", "2i", 0.011, 0.9714, 0.7679], ["O", "2i", 0.1818, 0.574, 0.7096], ["O", "2i", 0.2286, 0.7609, 0.9851], ["O", "2i", 0.4147, 0.8012, 0.6943]], "relaxed_in": "r²SCAN+U (U = 2.4 eV on Ni)", "starting_structure": "a guess, made by putting other elements into another crystal's structure, with its cell estimated from like compounds, by learned potentials and a fit to DFT's volumes"}, "values": {"filled_shells": {"Ni 3d": {"electrons_per_atom": 8.5, "centre_eV": -1.26, "lower_mark_eV": -3.9, "upper_mark_eV": -0.1}, "Si 3p": {"electrons_per_atom": 0.9, "centre_eV": -3.83, "lower_mark_eV": -6.1, "upper_mark_eV": -1.8}, "O 2p": {"electrons_per_atom": 5.2, "centre_eV": -2.46, "lower_mark_eV": -5.1, "upper_mark_eV": -0.8}}, "shares_within_0.3_eV_of_the_valence_band_top_percent": {"Ni 3d": 53, "O 2p": 45, "the rest": 2}, "shares_within_0.3_eV_of_the_conduction_band_bottom_percent": {"Ni 3d": 59, "O 2p": 28, "Si 3p": 2, "the rest": 11}, "shares_of_the_highest_filled_state_percent": {"Ni 3d": 50, "O 2p": 48, "the rest": 2}, "shares_of_the_lowest_empty_state_percent": {"Ni 3d": 2, "the rest": 98}}, "ground_state": {"method": "r²SCAN+U", "program": "our DFT code", "energy_above_hull_meV_per_atom": 12, "magnetic_order": "none"}, "run_times": {"this_property": ["Our DFT code, r²SCAN+U single point with density of states (17 atoms, 48 k-points, 567-point k-mesh for the density of states): 3.3 min on 16 vCPUs (Intel Xeon)."]}}